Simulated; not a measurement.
{"material": "amorphous SiO₂/largely crystalline HfO₂ with an oxide layer of 50% Cs and 50% Hg", "family": "dipole layers between amorphous silica and largely crystalline hafnia", "design": {"dopant": "Hg", "codopant": "Cs", "share": 50}, "added_cations_1e14_per_cm2": {"Cs": 3.63, "Hg": 3.63}, "method": "Learned potentials made this structure. NEP89 quenched the two films, and PET-MAD relaxed them, and then, with every mass set to 25 u, melted the middle of the stack at 5000 K, held it at 3200 K for 4.5 ps, cooled it to 1400 K in 9 ps and then to 100 K, and relaxed it. r²SCAN at 500 eV (PAW, Γ point, dipole correction) then relaxed it for up to 12 steps, towards 0.12 eV/Å. Atoms tagged 0 stayed where the potentials put them, and those tagged 2 moved as one body. The undoped stacks' and crystalline oxides' values were calculated beforehand in the DFT code, with the same PAW files. A threshold shift is the vacuum step of a blank, which is the same stack with a layer of HfO₂, less this stack's.", "check_against_measurements": "This method missed its check: for six elements, differences between mean shifts were 0.32 V off, where 0.25 was allowed and predicting no change gives 0.44. That supports a large change's direction, and not its size. The other quantities are unchecked. No measured shift was compared for Cs. No measured shift was compared for Hg.", "limits": "There is no silicon channel, gate metal or fixed charge, and the layer was put at the interface by hand. The potentials have no explicit long-range electrostatics. PET-MAD's energies favour large dipoles more than r²SCAN's do, so it probably exaggerates differences between layers. The slab's free faces can set its gap. The melt's height is fixed by an assumed volume for each oxide, which the added thickness mostly repeats.", "note": "This is one small glass. Its step scatters from glass to glass by 0.6 to 1.2 V, depending on the layer, so only the mean of many is a prediction. A state's shares are as the DFT code divides it among the atoms, and another division would give other shares.", "zero_of_the_shifts": "The blank only adds HfO₂ to HfO₂, which should shift nothing, yet its vacuum step lies 0.26 ± 0.05 V from that of the stack with no layer, for an unknown cause. So the zero of these shifts is unsure by about that much, and those from the blank were mostly more negative than the measured ones.", "threshold_shift_of_all_cells_V": {"mean": -1.656, "standard_error": 0.107, "cells": 99, "mean_from_the_stack_with_no_layer": -1.392}, "r2SCAN": {"vacuum_step_hafnia_less_silica_eV": 1.708, "slab_gap_eV": 1.932, "highest_filled_state_shares": {"O": 0.95, "Si": 0.0, "Hf": 0.05, "Hg": 0.0, "Cs": 0.0}, "lowest_empty_state_shares": {"O": 0.54, "Si": 0.06, "Hf": 0.04, "Hg": 0.34, "Cs": 0.03}, "threshold_shift_V": -3.652, "largest_force_left_eV_per_angstrom": 0.098, "dopants": {"Cs": {"effective_coordination_number": 6.54, "oxygen_bond_angstrom": 3.025, "share_of_its_oxygens_on_Si": 0.61, "share_of_its_oxygens_on_Hf": 0.39}, "Hg": {"effective_coordination_number": 2.34, "oxygen_bond_angstrom": 2.066, "share_of_its_oxygens_on_Si": 0.4, "share_of_its_oxygens_on_Hf": 0.6}}, "Si_O_Si_bridges": 45, "oxygens_on_one_Si": 6, "O_O_bonds": 0}, "structure_from_the_learned_potentials": {"cell_angstrom": [10.5, 10.5, 30.0], "elements": "O O O O O Si Si O Si Si Si Si O O O O O O Si O O O Si O Si Si O Si Si O O O O O O Si O O O O Si O O O O Si Si Si O O O Si Si Si O O O O O O O Si O O O Si O O Si Si O O Hf Hf O Hf Hf O Hf O O O O O Hf O O O O Hf O O Hf Hf Hf Hf Hf O Hf O O Hf Hf O O O O O O O O Hf O O Hf O Hf O O O O O Hf O O Hf O O O O O Hf O O O O Hf O Hf O O O Hf O O Hg O Hg O O O O Hg Hg Cs Cs Cs Cs", "tags": "11100010101011010011110001001100010111001110101101010011110111000111000021212112221112111112212111112221211122222222222121111112212221112112122211111111111111", "positions_angstrom": [[7.489, 0.8, 9.944], [1.457, 7.794, 10.004], [9.72, 8.732, 12.819], [3.056, 2.138, 5.43], [9.836, 2.84, 7.722], [6.588, 8.017, 8.679], [9.688, 7.124, 12.528], [6.633, 6.939, 7.475], [2.93, 8.265, 9.535], [5.746, 5.693, 6.987], [5.605, 3.518, 11.448], [9.728, 3.36, 6.168], [9.416, 9.63, 10.478], [8.042, 3.078, 15.647], [7.892, 8.933, 8.524], [0.271, 1.836, 9.858], [4.562, 0.267, 6.597], [6.863, 2.815, 7.662], [6.618, 6.538, 11.705], [1.721, 2.772, 11.72], [6.435, 2.278, 12.154], [6.607, 7.261, 10.19], [1.737, 2.535, 6.263], [1.404, 1.349, 7.339], [3.181, 6.99, 6.842], [0.978, 6.259, 10.15], [0.522, 5.616, 8.672], [4.098, 9.515, 7.464], [9.444, 10.08, 12.019], [4.356, 9.161, 13.362], [2.936, 9.624, 8.615], [5.341, 8.984, 8.353], [10.031, 4.957, 6.293], [0.057, 0.719, 12.275], [1.696, 6.51, 6.441], [0.293, 2.122, 11.457], [3.883, 8.439, 10.813], [2.974, 7.002, 13.923], [3.284, 7.019, 8.477], [5.412, 4.876, 8.348], [4.065, 9.761, 11.824], [9.589, 3.114, 11.948], [6.459, 4.895, 11.511], [1.871, 3.975, 7.032], [4.103, 3.817, 11.861], [6.883, 3.196, 6.068], [1.505, 6.977, 14.711], [2.498, 4.156, 11.978], [3.531, 8.483, 6.341], [1.413, 8.446, 15.433], [0.426, 2.668, 5.307], [4.478, 7.622, 13.877], [5.512, 3.273, 8.462], [0.095, 1.511, 8.295], [10.172, 6.45, 11.106], [8.077, 6.736, 12.451], [2.043, 5.253, 10.842], [0.219, 6.649, 13.679], [6.562, 4.777, 5.938], [5.581, 10.332, 11.43], [7.999, 0.238, 12.434], [8.512, 10.201, 9.281], [9.449, 0.382, 8.197], [4.343, 6.039, 6.262], [8.344, 2.953, 5.46], [6.817, 0.817, 11.444], [5.584, 2.864, 9.973], [5.426, 6.914, 12.712], [0.892, 5.282, 7.133], [4.426, 1.811, 6.22], [4.299, 2.592, 7.644], [5.72, 2.302, 5.372], [7.443, 1.757, 24.262], [0.694, 3.517, 20.379], [2.19, 0.613, 24.682], [0.45, 8.343, 20.393], [3.943, 1.763, 24.262], [5.703, 9.239, 20.96], [7.526, 8.161, 20.503], [2.188, 5.867, 24.69], [0.44, 3.016, 22.683], [9.19, 8.306, 24.631], [5.656, 4.084, 21.044], [5.192, 7.472, 15.305], [4.007, 4.738, 19.844], [5.695, 0.613, 24.685], [2.295, 4.436, 21.092], [7.512, 5.675, 17.35], [2.204, 9.646, 21.049], [7.26, 3.086, 20.569], [2.578, 0.759, 17.473], [0.438, 5.542, 22.875], [3.938, 7.017, 24.26], [2.137, 0.45, 19.408], [9.191, 9.674, 23.153], [3.89, 2.31, 17.613], [8.745, 5.501, 19.011], [6.91, 8.91, 18.641], [6.789, 3.848, 17.063], [5.164, 3.236, 15.909], [9.188, 5.865, 24.693], [0.44, 1.76, 24.263], [5.692, 9.678, 23.157], [7.961, 3.47, 18.674], [5.69, 5.869, 24.689], [1.995, 7.111, 20.368], [4.792, 6.513, 20.212], [0.644, 1.635, 19.954], [7.443, 0.292, 22.865], [5.69, 3.055, 24.637], [9.191, 3.051, 24.645], [2.19, 9.68, 23.153], [2.187, 8.308, 24.626], [0.44, 8.268, 22.673], [7.441, 7.014, 24.262], [0.44, 0.295, 22.867], [9.19, 4.424, 23.17], [7.45, 3.014, 22.684], [5.687, 8.309, 24.632], [5.234, 3.728, 18.484], [3.941, 8.269, 22.674], [9.187, 4.121, 20.891], [5.564, 0.115, 19.253], [7.432, 6.228, 20.265], [4.009, 1.274, 19.66], [1.809, 4.743, 17.446], [0.156, 4.629, 18.696], [7.445, 8.264, 22.675], [3.939, 5.541, 22.877], [3.29, 5.739, 18.154], [3.944, 0.295, 22.869], [5.69, 4.429, 23.167], [2.192, 3.054, 24.637], [2.497, 3.232, 16.374], [5.596, 1.059, 17.501], [9.552, 7.297, 19.37], [0.439, 7.016, 24.259], [1.4, 5.871, 15.861], [3.723, 8.052, 20.578], [9.189, 0.608, 24.683], [0.864, 9.463, 18.818], [7.442, 5.541, 22.876], [2.188, 4.427, 23.166], [3.942, 3.017, 22.68], [2.243, 4.584, 13.482], [8.84, 3.148, 13.842], [6.963, 1.23, 20.12], [2.568, 8.636, 17.168], [9.131, 9.296, 21.023], [2.526, 3.342, 18.916], [2.932, 0.298, 11.82], [3.872, 9.134, 18.822], [6.09, 7.841, 17.097], [3.832, 4.175, 14.698], [2.005, 0.747, 14.497], [6.235, 0.439, 14.892], [9.168, 0.625, 17.871], [8.511, 4.53, 9.561]]}, "structure_after_r2SCAN": {"cell_angstrom": [10.5, 10.5, 30.0], "elements": "O O O O O Si Si O Si Si Si Si O O O O O O Si O O O Si O Si Si O Si Si O O O O O O Si O O O O Si O O O O Si Si Si O O O Si Si Si O O O O O O O Si O O O Si O O Si Si O O Hf Hf O Hf Hf O Hf O O O O O Hf O O O O Hf O O Hf Hf Hf Hf Hf O Hf O O Hf Hf O O O O O O O O Hf O O Hf O Hf O O O O O Hf O O Hf O O O O O Hf O O O O Hf O Hf O O O Hf O O Hg O Hg O O O O Hg Hg Cs Cs Cs Cs", "tags": "11100010101011010011110001001100010111001110101101010011110111000111000021212112221112111112212111112221211122222222222121111112212221112112122211111111111111", "positions_angstrom": [[7.497, 0.754, 9.975], [1.456, 7.791, 10.002], [9.778, 8.657, 12.788], [3.056, 2.138, 5.43], [9.836, 2.84, 7.722], [6.588, 8.017, 8.679], [9.634, 7.049, 12.51], [6.633, 6.939, 7.475], [2.928, 8.267, 9.543], [5.746, 5.693, 6.987], [5.618, 3.458, 11.436], [9.728, 3.36, 6.168], [9.448, 9.58, 10.456], [7.991, 2.789, 15.631], [7.892, 8.933, 8.524], [0.249, 1.813, 9.85], [4.562, 0.267, 6.597], [6.863, 2.815, 7.662], [6.568, 6.471, 11.664], [1.818, 2.727, 11.549], [6.41, 2.193, 12.139], [6.578, 7.218, 10.153], [1.737, 2.535, 6.263], [1.404, 1.349, 7.339], [3.181, 6.99, 6.842], [0.965, 6.259, 10.156], [0.522, 5.616, 8.672], [4.098, 9.515, 7.464], [9.541, 10.022, 11.999], [4.325, 8.981, 13.394], [2.936, 9.624, 8.615], [5.341, 8.984, 8.353], [10.031, 4.957, 6.293], [0.221, 0.602, 12.193], [1.696, 6.51, 6.441], [0.385, 2.057, 11.458], [3.876, 8.454, 10.812], [2.82, 6.882, 13.797], [3.284, 7.019, 8.477], [5.412, 4.876, 8.348], [4.184, 9.693, 11.899], [9.704, 3.013, 12.023], [6.508, 4.819, 11.481], [1.871, 3.975, 7.032], [4.128, 3.861, 11.759], [6.883, 3.196, 6.068], [1.402, 6.708, 14.679], [2.524, 4.118, 11.932], [3.531, 8.483, 6.341], [1.258, 8.137, 15.445], [0.426, 2.668, 5.307], [4.359, 7.402, 13.823], [5.512, 3.273, 8.462], [0.095, 1.511, 8.295], [10.128, 6.442, 11.058], [8.013, 6.742, 12.406], [2.024, 5.262, 10.852], [0.094, 6.449, 13.641], [6.562, 4.777, 5.938], [5.769, 10.105, 11.561], [8.145, 0.255, 12.442], [8.529, 10.184, 9.291], [9.449, 0.382, 8.197], [4.343, 6.039, 6.262], [8.344, 2.953, 5.46], [6.883, 0.736, 11.504], [5.606, 2.82, 9.95], [5.311, 6.777, 12.598], [0.892, 5.282, 7.133], [4.426, 1.811, 6.22], [4.299, 2.592, 7.644], [5.72, 2.302, 5.372], [7.276, 1.352, 24.184], [0.514, 3.149, 20.302], [2.023, 0.208, 24.603], [0.283, 7.964, 20.335], [3.775, 1.358, 24.184], [5.528, 8.847, 20.872], [7.356, 7.785, 20.446], [2.02, 5.462, 24.611], [0.272, 2.611, 22.605], [9.023, 7.901, 24.553], [5.495, 3.663, 20.929], [5.074, 7.074, 15.21], [3.841, 4.337, 19.78], [5.527, 0.208, 24.607], [2.127, 4.044, 21.001], [7.338, 5.357, 17.292], [2.04, 9.273, 20.965], [7.114, 2.68, 20.518], [2.356, 0.392, 17.417], [0.27, 5.137, 22.797], [3.77, 6.612, 24.181], [1.939, 0.093, 19.366], [9.023, 9.269, 23.075], [3.722, 1.897, 17.54], [8.592, 5.139, 18.965], [6.752, 8.551, 18.561], [6.628, 3.55, 17.022], [5.096, 2.797, 15.783], [9.02, 5.46, 24.614], [0.272, 1.354, 24.184], [5.524, 9.273, 23.078], [7.77, 3.109, 18.598], [5.522, 5.464, 24.611], [1.821, 6.732, 20.304], [4.614, 6.108, 20.131], [0.436, 1.27, 19.871], [7.275, -0.114, 22.786], [5.522, 2.65, 24.558], [9.024, 2.646, 24.567], [2.022, 9.275, 23.075], [2.019, 7.903, 24.547], [0.272, 7.863, 22.594], [7.273, 6.609, 24.183], [0.272, -0.11, 22.789], [9.022, 4.019, 23.092], [7.282, 2.609, 22.605], [5.519, 7.904, 24.553], [5.041, 3.371, 18.337], [3.773, 7.864, 22.595], [9.017, 3.751, 20.798], [5.38, -0.281, 19.202], [7.272, 5.864, 20.199], [3.832, 0.903, 19.571], [1.652, 4.357, 17.363], [-0.002, 4.259, 18.607], [7.277, 7.858, 22.597], [3.772, 5.136, 22.798], [3.107, 5.354, 18.073], [3.776, -0.11, 22.791], [5.523, 4.024, 23.089], [2.025, 2.649, 24.559], [2.389, 2.871, 16.254], [5.354, 0.582, 17.401], [9.415, 6.917, 19.283], [0.271, 6.611, 24.181], [1.322, 5.536, 15.755], [3.55, 7.643, 20.521], [9.021, 0.203, 24.605], [0.698, 9.093, 18.754], [7.275, 5.136, 22.797], [2.02, 4.022, 23.088], [3.774, 2.612, 22.602], [2.244, 4.425, 13.454], [8.88, 2.969, 13.901], [6.801, 0.843, 20.007], [2.428, 8.294, 17.152], [8.964, 8.919, 20.936], [2.353, 2.946, 18.809], [3.214, 0.389, 11.895], [3.722, 8.738, 18.758], [5.923, 7.516, 17.023], [3.776, 3.825, 14.666], [1.948, 0.395, 14.552], [6.33, 0.162, 14.926], [8.989, 0.207, 17.883], [8.579, 4.382, 9.674]]}, "run_times": ["melt and quench of 2 cells with the learned potential PET-MAD, 64 runs (158 atoms): 2,548 to 8,130 s each on 4 vCPUs (AMD EPYC, Intel Xeon).", "r²SCAN relaxation, 119 runs (158 atoms): 164 to 1,508 s each on 16 vCPUs (AMD EPYC, Intel Xeon).", "HSE06 single point, 3 runs (158 atoms): 474 to 675 s each on 16 vCPUs (AMD EPYC)."]}